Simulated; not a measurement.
{"formula": "CaLa6Se8", "space_group": "Fm-3m", "property": "optical response and colour of a metal", "method": {"name": "r²SCAN+rVV10", "program": "dft", "known_error": "In our tests on 21 metals, its reflectance near 633 nm missed the measured one by 4 percentage points in the median, but by 19 to 28 in copper, TiN and AuAl₂, and in an earlier test by 38 in VN."}, "notes": ["The spectrum is that of independent particles, without local fields or spin–orbit coupling. The free electrons' damping isn't calculated, but taken as 0.1 eV. The transitions between bands are smeared by 0.1 eV, and their lifetimes, which would smooth peaks and dips, are left out.", "A reflectance is a flat surface's at normal incidence, and the colour is that of its mirror reflection in daylight. They and ε are means over polarisations. The film is free-standing and has that mean ε, and the sunlight is AM1.5G. The sphere is far smaller than the wavelength, and a value for a range is a mean over photon energy. The dip is the lowest clear local minimum from 390 to 750 nm, and its place is only rough.", "r²SCAN+rVV10 misplaces the f levels of La, so the transitions from or to them are unreliable.", "The lowest plasmon is taken as the first energy at which ε₁ rises through zero with an ε₂ under 2, or under 5 if that zero is sharp. The strongest peak of energy loss can lie far higher."], "structure": {"cell": {"a": 12.104}, "sites": [["Ca", "4a", 0, 0, 0], ["La", "24d", 0, 0.25, 0.25], ["Se", "8c", 0.25, 0.25, 0.25], ["Se", "24e", 0.2452, 0, 0]], "relaxed_in": "r²SCAN+rVV10", "starting_structure": "a guess, made by putting other elements into a known structure and scaling its cell"}, "values": {"unscreened_plasma_energy_of_free_electrons_eV": 3.81, "lowest_plasmon_eV": 1.6, "interband_onset_eV": null, "width_of_clear_window_above_plasmon_eV": 0.0, "reflectance_percent": {"450 nm": 12, "550 nm": 14, "633 nm": 10, "650 nm": 9}, "permittivity_at_633_nm": {"ε1": 2.5, "ε2": 1.7}, "dip_in_reflectance": {"wavelength_nm": 680, "reflectance_percent": 9}, "interband_ε2": {"0.5 eV": 1.2, "0.75 eV": 0.62, "1 eV": 1.5, "1.25 eV": 3.6, "1.5 eV": 1.4, "2 eV": 1.6, "3 eV": 0.89, "5 eV": 7.3}, "colour_CIELAB": {"L*": 43, "a*": -5, "b*": 2, "C*": 5}, "sunlight_absorbed_by_an_opaque_piece_percent": 65, "daylight_through_a_10_nm_film_percent": 78, "absorption_of_a_small_sphere_in_water_um2_per_um3": {"400 to 700 nm": 8.6, "700 to 1350 nm": 27}, "mean_interband_ε2_from_800_to_2500_nm": 1.7}, "ground_state": {"method": "r²SCAN+rVV10", "program": "dft", "energy_above_hull_meV_per_atom": 21, "magnetic_order": "none"}, "notes_on_the_results": {"notes": ["With the transitions between bands, the lowest plasmon lies at 1.60 eV, where the mean ε₁ rises through zero and ε₂, with the free electrons' part, is 1.7.", "Up to 8 eV, the mean ε₂ of the transitions between bands has local peaks of 3.6 at 1.2 eV, 2.4 at 2.3 eV and 9.5 at 5.6 eV. It is already over 1 at 0.3 eV, the lowest energy that is looked at, so no onset is given. But it falls under 1 higher up. Counting only energies below 5 eV, it stays there longest from 2.81 eV, and that stretch ends at 3.27 eV. It is over 1 at the plasmon, so no clear window, in which it would stay under 1, opens there.", "Between 0.5 and 5 eV, a small sphere of it in water absorbs with its most prominent peak at 1.41 eV, where its cross-section for each volume is 53 μm² per μm³ and ε is −2.6 + 2.5i. The sphere's plasmon needs ε₁ near −3.5 and a small ε₂."]}, "run_times": {"this_property": ["r²SCAN+rVV10 single point with independent-particle optics (15 atoms, 5×5×5 k-mesh, 300 bands, k·p interpolation between the k-points): 2.4 min on 4 vCPUs (Intel Xeon)."]}}